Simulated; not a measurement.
{"formula": "RbNiBr3", "space_group": "P6_3/mmc", "property": "phonon spectrum", "method": {"name": "harmonic phonons by finite displacements in r²SCAN+U+rVV10", "program": "The DFT code for the forces and phonopy 4.13 for the interpolation, with our own scripts for the force constants and sums", "known_error": "In our tests of r²SCAN on magnetic insulators, mostly with a U, the highest optical frequency at Γ, without any longitudinal shift, was typically 1% from the measured one and at worst 35% (17 crystals), and the entropy, which lacks the spins' part, up to 22% too low (4)."}, "notes": ["The force constants are from frozen waves at 6 distinct wavevectors, on a superlattice that is at least 12 Å across.", "Its magnetic state has less symmetry than its space group, as has any distortion that comes with it, which can split modes, and where it makes two kinds of one named point, the softer is listed.", "The LO–TO splitting is from Born charges and ε∞ found by perturbation theory with PBEsol+U, on the crystal as relaxed in PBEsol+U, with a U of 6.2 eV on Ni, so the longitudinal modes and the highest frequency are less sure than the rest.", "The sums over the modes are given whether or not the crystal survives to each temperature, and leave out anharmonicity, thermal expansion and the spins' part.", "An instability between the calculated wavevectors could be missed, as could a weak one to a uniform strain.", "The Debye temperature is that of a Debye spectrum with the same mean frequency, and can lie far from the usual one, which rests on the sound waves.", "The dispersion's lines are in the reciprocal axes of the conventional cell, and run from Γ up to the wave that doubles the primitive cell. A point with * is interpolated, which is least sure for the lowest branches, and can make a real mode imaginary. At ζ = 0 the longitudinal modes have their shift for that direction. The moments make some equivalent directions unlike. Each line is only one of those, and its indices don't say which.", "The remaining notes are on the crystal's structure and ground state.", "In our tests on five chlorides and bromides, the gap in r²SCAN with a U was up to 1.5 eV too narrow.", "r²SCAN+U+rVV10 can choose the wrong magnetic order, or give one to a crystal that really has none."], "caution": "Some of these results are doubtful; see the notes after them.", "values": {"has_imaginary_modes": null, "highest_frequency_cm-1": 226, "optical_frequencies_at_gamma_cm-1": [32, 44, 44, 52, 52, 61, 61, 80, 83, 84, 91, 91, 105, 106, 115, 115, 123, 124, 131, 149, 154, 154, 159, 174, 202, 202, 226], "frequencies_at_zone_boundary_cm-1": {"M": [5, 33, 39, 40, 43, 58, 58, 59, 62, 74, 83, 87, 89, 92, 98, 106, 107, 108, 114, 119, 125, 135, 148, 154, 155, 158, 168, 201, 212, 221], "A": [36, 36, 36, 36, 47, 47, 62, 62, 62, 62, 63, 63, 91, 91, 99, 99, 100, 100, 121, 121, 121, 121, 164, 164, 181, 181, 181, 181, 214, 214], "L": [43, 43, 45, 45, 55, 55, 61, 61, 64, 64, 75, 75, 88, 88, 98, 98, 108, 108, 118, 118, 121, 121, 158, 158, 179, 179, 186, 186, 200, 200]}, "dispersion_cm-1": {"(ζ, 0, 0)": {"ζ = 0": [0, 0, 0, 32, 44, 44, 52, 52, 61, 81, 81, 83, 84, 91, 91, 105, 106, 115, 116, 123, 124, 131, 149, 154, 154, 159, 174, 202, 216, 226], "ζ = 1/4*": [5, 21, 38, 38, 42, 43, 53, 56, 63, 79, 83, 84, 86, 92, 95, 105, 106, 112, 115, 121, 125, 132, 148, 154, 154, 159, 171, 201, 216, 222], "ζ = 1/2": [7, 33, 39, 40, 43, 57, 58, 59, 62, 74, 83, 87, 89, 92, 99, 105, 107, 108, 114, 119, 125, 135, 148, 154, 155, 159, 168, 201, 212, 221]}, "(ζ, ζ, 0)": {"ζ = 0": [0, 0, 0, 32, 44, 44, 52, 52, 61, 81, 81, 83, 84, 91, 91, 105, 106, 115, 116, 123, 124, 131, 149, 154, 154, 159, 174, 202, 216, 226], "ζ = 1/3*": [6, 40, 41, 41, 48, 48, 60, 64, 64, 71, 85, 85, 89, 95, 95, 107, 107, 111, 111, 123, 128, 128, 148, 154, 154, 158, 167, 210, 210, 215], "ζ = 1/2": [5, 33, 39, 40, 43, 58, 58, 59, 62, 74, 83, 87, 89, 92, 98, 106, 107, 108, 114, 119, 125, 135, 148, 154, 155, 158, 168, 201, 212, 221]}, "(0, 0, ζ)": {"ζ = 0": [0, 0, 0, 32, 44, 52, 52, 57, 61, 61, 81, 83, 84, 91, 91, 105, 106, 115, 115, 123, 124, 131, 149, 154, 154, 174, 199, 202, 202, 226], "ζ = 1/4*": [15, 15, 41, 44, 45, 50, 50, 60, 60, 61, 75, 75, 76, 88, 89, 112, 113, 118, 118, 118, 118, 119, 155, 163, 163, 171, 196, 196, 204, 223], "ζ = 1/2": [36, 36, 36, 36, 47, 47, 62, 62, 62, 62, 63, 63, 91, 91, 99, 99, 100, 100, 121, 121, 121, 121, 164, 164, 181, 181, 181, 181, 214, 214]}}, "density_of_states": {"bin_width_cm-1": 20, "percent_of_modes": [1, 5, 18, 13, 12, 17, 6, 6, 8, 5, 6, 1]}, "mean_frequency_cm-1": 106, "mean_frequency_by_element_cm-1": {"Rb": 54, "Ni": 159, "Br": 105}, "debye_temperature_of_the_mean_frequency_K": 203, "widest_gap_cm-1": 13, "branch_groups": [{"branches": 22, "range_cm-1": [0, 135], "kinetic_energy_percent": {"Br": 66, "Rb": 27}}, {"branches": 8, "range_cm-1": [148, 226], "kinetic_energy_percent": {"Ni": 55, "Br": 45}}], "zero_point_energy_meV_per_atom": 19.6, "vibrational_free_energy_meV_per_atom": {"50 K": 18, "100 K": 10, "200 K": -20, "298 K": -62, "600 K": -235, "1000 K": -524}, "vibrational_entropy_J_per_K_mol_atoms": {"50 K": 9.1, "100 K": 20.8, "200 K": 36.2, "298 K": 45.7, "600 K": 62.9, "1000 K": 75.6}, "isochoric_heat_capacity_J_per_K_mol_atoms": {"50 K": 13.1, "100 K": 20.2, "200 K": 23.5, "298 K": 24.3, "600 K": 24.8, "1000 K": 24.9}, "isochoric_specific_heat_at_298_K_J_per_g_K": 0.316, "mean_on_site_force_constant_N_per_m": {"Rb": 16, "Ni": 97, "Br": 61}, "rms_displacement_along_one_axis_at_298_K_Å": null, "rms_displacement_along_one_axis_at_0_K_Å": null, "rms_displacement_by_axis_at_298_K_Å": null}, "structure": {"cell": {"a": 7.283, "c": 6.185}, "sites": [["Rb", "2c", "1/3", "2/3", 0.25], ["Ni", "2a", 0, 0, 0], ["Br", "6h", 0.8385, 0.677, 0.25]], "relaxed_in": "r²SCAN+U+rVV10 (U = 2.4 eV on Ni)", "starting_structure": "a measured one from the Crystallography Open Database"}, "ground_state": {"method": "r²SCAN+U+rVV10", "program": "dft", "energy_above_hull_meV_per_atom": 0, "magnetic_order": "antiferromagnetic"}, "notes_on_the_results": {"notes": ["The mode of 5 cm⁻¹ at M is within the calculation's noise of zero, and so might be imaginary.", "The optical frequencies at Γ are without the shift of the longitudinal modes, which takes none above the highest.", "The zone's boundary is listed only where a wave doubles the cell. The softest mode there has 80% of its kinetic energy on Br and 18% on Ni, and moves the atoms mostly along c.", "A mode at Γ or on the zone's boundary is too soft, beside the calculation's noise, to be sure of its frequency or that it's real, so the displacements are unsettled and may be far off, and the sums at 50 to 200 K are less sure than the rest.", "The forces are those of its calculated antiferromagnetic order at 0 K."]}, "run_times": {"this_property": ["r²SCAN+U+rVV10 single point, 49 runs (spin-polarised): from 17 s (20 atoms, 32 k-points) to 57 s (40 atoms, 16 k-points) on 16 vCPUs (AMD EPYC), summing to 27 min.", "PBEsol+U single point (20 atoms, 18 k-points, spin-polarised): 17 s on 4 vCPUs (AMD EPYC).", "PBEsol+U single point (20 atoms, 90 k-points, spin-polarised): 14 s on 16 vCPUs (AMD EPYC).", "PBEsol+U relaxation (20 atoms, 18 k-points, spin-polarised, 5 steps): 13 s on 16 vCPUs (AMD EPYC).", "PBEsol+U single point with band energies, 2 runs (20 atoms, 90 k-points, spin-polarised): 24 s (bands at 27 k-points) and 27 s (bands at 58 k-points) on 16 vCPUs (AMD EPYC).", "PBEsol+U DFPT permittivity and Born charges with their ground state (20 atoms, 36 k-points, 144-point k-mesh for the field's response in a reduced basis, spin-polarised): 5.6 min on 16 vCPUs (AMD EPYC).", "phonopy, phonon spectrum and thermal properties from given force constants (10 atoms): 2 s on 4 vCPUs (AMD EPYC).", "phonopy, phonon density of states from given force constants (10 atoms): 2 s on 4 vCPUs (AMD EPYC).", "phonopy, phonon dispersion from given force constants (10 atoms): 1 s on 4 vCPUs (AMD EPYC).", "Together these used 9.1 vCPU-hours."]}}